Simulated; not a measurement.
{"formula": "NaGe2N3", "space_group": "Cmc2_1", "property": "second-order optical susceptibility", "method": {"name": "r²SCAN perturbation theory to third order, for the electrons at low frequency with the ions held", "program": "The DFT code, with our own scripts for the figures over directions", "known_error": "In our tests on 17 crystals with gaps over 1.5 eV in r²SCAN, a main entry was typically 15% from the one measured with infrared light and at worst 3 times it, in NaNO₂, and small entries were far rougher."}, "notes": ["The response has local fields but no excitons, and keeps r²SCAN's own gap, which is about 3.2 eV on its k-mesh, though a mesh can miss the band edges.", "d is half of χ⁽²⁾, in Voigt's notation with x, y and z along a, b and c. Symmetry, and Kleinman's at low frequency, gives the entries that aren't listed, and all change sign in the inverted crystal.", "A powder's d is Kurtz and Perry's root mean square over orientations, which ignores phase matching. The largest d is a size, without its sign.", "Miller's ratio is the powder's d over the cube of the mean linear susceptibility.", "The remaining notes are on the crystal's structure and ground state.", "The gap in r²SCAN is typically 20 to 30% too narrow, by our tests."], "values": {"powder_d_pm_per_V": 3.68, "largest_d_with_pump_and_harmonic_polarised_alike_pm_per_V": 4.92, "light_polarised_for_that_d": "at θ = 60° from z and φ = 0° from x", "d_pm_per_V": {"d31": 4.92, "d33": -4.91, "d32": 2.21}, "refractive_indices_for_light_polarised": {"along a": 2.212, "along b": 2.123, "along c": 2.144}, "miller_ratio_pm_per_V": 0.075}, "structure": {"cell": {"a": 9.873, "b": 5.778, "c": 5.124}, "sites": [["Na", "4a", 0, 0.1623, 0], ["Ge", "8b", 0.1681, 0.3434, 0.4676], ["N", "4a", 0, 0.243, 0.5371], ["N", "8b", 0.2091, 0.3679, 0.1125]], "relaxed_in": "r²SCAN", "starting_structure": "a calculated one from the Materials Project"}, "ground_state": {"method": "r²SCAN", "program": "dft", "energy_above_hull_meV_per_atom": 0, "magnetic_order": "none"}, "run_times": {"this_property": ["r²SCAN DFPT Raman tensors and χ⁽²⁾ with their ground state (12 atoms, 3×3×3 k-mesh, 80-point k-mesh for the density and further k-points of its own for the field's response): 77 s on 16 vCPUs (AMD EPYC)."]}}